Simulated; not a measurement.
{"formula": "Fr3Am2Cl8", "space_group": "P-1", "property": "magnetic ordering temperature, exchange couplings and magnons", "method": {"name": "r²SCAN linear response, with a classical Monte Carlo", "program": "The DFT code and UppASD 6.0.2", "known_error": "Our tests had too few crystals with such spins to give its error, but a weak ferromagnet's temperature can be over ten times too high."}, "notes": ["These values belong to the calculated collinear order, which may well not be the real one, and another order would have others.", "The spins are turned slightly, with all the electrons free to relax, and the energy is mapped on E = −Σ J e·e over pairs of unit vectors, so a positive J favours parallel spins.", "The response is on a k-mesh of 224 points, with 142 empty bands and a smearing of 0.1 eV.", "The Curie–Weiss temperature is much rougher than an ordering temperature, and can have the wrong sign where couplings compete.", "The remaining notes are on the crystal's structure and ground state.", "Nearly all the compounds of Am and Fr from which the hull is built are copies of like elements' compounds, so a missing competing phase is likelier than usual.", "A partly filled 5f shell has several states in r²SCAN, and a calculation can end in one that is up to 0.1 eV per atom above the lowest, with another gap and another ranking of the magnetic orders. In our tests, r²SCAN's volumes for metals with moments on americium ran from 4 to 15% too large. In our tests against measurement, r²SCAN bound trivalent americium too weakly, by about 0.8 eV for each Am atom, and tetravalent by 0.4. So it can make americium divalent where it really isn't.", "The ground state's moments on americium are the spins alone, without the orbital moments that spin–orbit coupling brings. In trivalent americium, the usual kind, the orbital moment cancels the spin, so americium may really have no moment.", "DFT can miss strong correlation in the 5f bands of americium, so the real states at the Fermi level may be quite different.", "Without a U, r²SCAN+rVV10 can turn an insulating oxide or halide with moments into a metal.", "r²SCAN+rVV10 can give a metal moments that are too large, or that the real one lacks, and can choose the wrong order."], "caution": "Some of these results are doubtful; see the notes after them.", "values": {"curie_temperature_K": null}, "structure": {"cell": {"a": 7.293, "b": 7.25, "c": 10.212, "alpha": 113.13, "beta": 91.1, "gamma": 106.84}, "sites": [["Fr", "1a", 0, 0, 0], ["Fr", "2i", 0.3998, 0.756, 0.1746], ["Am", "2i", 0.2494, 0.4899, 0.61], ["Cl", "2i", 0.0407, 0.7658, 0.6327], ["Cl", "2i", 0.0988, 0.3527, 0.8142], ["Cl", "2i", 0.4859, 0.2459, 0.4978], ["Cl", "2i", 0.5315, 0.7497, 0.8478]], "relaxed_in": "r²SCAN+rVV10", "starting_structure": "a guess, made by putting other elements into another crystal's structure, with its cell estimated from like compounds, by learned potentials and a fit to DFT's volumes"}, "ground_state": {"method": "r²SCAN+rVV10", "program": "dft", "energy_above_hull_meV_per_atom": 35, "magnetic_order": "ferromagnetic", "kind_of_order_is_decided_in_this_method": false}, "notes_on_the_results": {"notes": ["Because of the f moments of Am, none of the figures below is given as a value.", "An oxide or a halide without a gap is often a false metal, whose couplings can be far from the real crystal's.", "In this calculation it is a metal. Its spins are Am 6.49 μB, with what they induce around them. Spin–orbit coupling is left out, and the functional describes the f moments of Am badly, so what follows may be far from the truth.", "The chief couplings in meV, each with the first atom's number of such neighbours: Am–Am +5.72 (1 at 4.31 Å), +5.69 (1 at 4.32 Å), +0.02 (2 at 7.25 Å), +0.05 (2 at 7.29 Å).", "All of one atom's couplings add up to: Am +11.6 meV. The model fades them out between 7 and 14 Å, and each sum is of the faded ones, though the chief couplings are given whole.", "In the model this order is stable against every small turn, so no spiral, canting or other order lies lower.", "In a classical Monte Carlo (UppASD) it orders at 6.1 K, against 45 K in mean field. In one direction its order has next to no stiffness, since its layers or chains are hardly coupled or since couplings cancel, and a lone layer or chain of such spins never quite orders. So the Monte Carlo's figure is only an estimate: the temperature at which the order spreads across the finite sample that was simulated, or across one of its layers. Whether and where the real crystal orders would depend on its anisotropy and on quantum fluctuations, which are left out. The Curie–Weiss temperature is +45 K.", "Magnons, by UppASD's linear spin-wave theory without anisotropy: their band is 7.1 meV wide, and the stiffness D of ħω = Dq² is 1.8 meV Å², the geometric mean of three principal values that run from 0.34 to 24. That is an exchange stiffness A of 0.02 pJ/m. The higher magnons would be broadened by the electrons' spin flips.", "The remaining notes are on the crystal's structure and ground state.", "The crystal's relaxation moved far from the starting structure.", "The magnetic order is undecided, since the lowest states are too close to rank with confidence.", "Spin–orbit coupling takes the ground state's density of states at the Fermi level from 0.57 to 0.71 per eV per atom."]}, "run_times": {"this_property": ["r²SCAN single point (13 atoms, 48 k-points, spin-polarised, light settings): 38 s on 16 vCPUs (Intel Xeon).", "r²SCAN single point with exchange couplings (13 atoms, 224 k-points, spin-polarised): 27 min on 32 vCPUs (Intel Xeon).", "UppASD, classical Heisenberg Monte Carlo temperature scan with the model's ground state and spin waves (2 spins and 47 couplings per cell, supercells of some thousands of spins): 29 s on 16 vCPUs (AMD EPYC).", "Together these used 15 vCPU-hours."]}}